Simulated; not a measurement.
{"formula": "LaAg5", "space_group": "P6/mmm", "property": "electric field gradients and quadrupole couplings", "method": {"name": "r²SCAN", "program": "dft", "known_error": "In our tests on 74 crystals, 83 quadrupole couplings of various elements lay typically 10% from the measured ones, and within 25% four times in five, though small ones can be far off."}, "notes": ["The gradients are for atoms at rest. Vzz is the tensor's principal value of largest size. A coupling is the size of eQVzz/h, for the isotope's tabulated quadrupole moment Q (Stone, IAEA, INDC(NDS)-0833, 2021). A site's number counts its element's sites in the structure's order."], "caution": "Some of these results are doubtful; see the notes after them.", "values": {"sites": {"La": {"Vzz_1e21_V_per_m2": 8.21, "asymmetry": 0.0, "Vzz_axis": "along c", "isotope": "139La", "quadrupole_coupling_size_MHz": 40.9, "highest_NQR_line_MHz": 8.77}, "Ag1": {"Vzz_1e21_V_per_m2": -7.09, "asymmetry": 0.0}, "Ag2": {"Vzz_1e21_V_per_m2": 8.33, "asymmetry": 0.28}}}, "structure": {"cell": {"a": 5.609, "c": 4.675}, "sites": [["La", "1a", 0, 0, 0], ["Ag", "2c", "1/3", "2/3", 0], ["Ag", "3g", 0.5, 0, 0.5]], "relaxed_in": "r²SCAN", "starting_structure": "a calculated one from the Alexandria database"}, "ground_state": {"method": "r²SCAN", "program": "dft", "energy_above_hull_meV_per_atom": 36, "magnetic_order": "none"}, "notes_on_the_results": {"notes": ["At Ag1 and Ag2, a coarser mesh of k-points may change the gradient by up to a quarter, or by 0.04 × 10²¹ V/m² where it is small.", "The remaining notes are on the crystal's structure and ground state.", "Another structure of this formula, one from Alexandria in space group F-43m, lies 28 meV per atom below the crystal."]}, "run_times": {"this_property": ["r²SCAN single point with electric field gradients (6 atoms, 4,050 k-points): 19 s on 16 vCPUs (Intel Xeon).", "r²SCAN single point with electric field gradients (6 atoms, 2,016 k-points): 13 s on 4 vCPUs (AMD EPYC).", "Together these used 5.9 vCPU-minutes."]}}